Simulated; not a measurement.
{"formula": "Sc2Pt2In3Ge", "space_group": "Cm", "property": "optical response and colour of a metal", "method": {"name": "r²SCAN", "program": "dft", "known_error": "In our tests on 21 metals, its reflectance near 633 nm missed the measured one by 4 percentage points in the median, but by 19 to 28 in copper, TiN and AuAl₂, and in an earlier test by 38 in VN."}, "notes": ["The spectrum is that of independent particles, without local fields or spin–orbit coupling. The free electrons' damping isn't calculated, but taken as 0.1 eV. The transitions between bands are smeared by 0.1 eV, and their lifetimes, which would smooth peaks and dips, are left out.", "A reflectance is a flat surface's at normal incidence, and the colour is that of its mirror reflection in daylight. They and ε are means over polarisations. The film is free-standing and has that mean ε, and the sunlight is AM1.5G. The sphere is far smaller than the wavelength, and a value for a range is a mean over photon energy.", "The lowest plasmon is taken as the first energy at which ε₁ rises through zero with an ε₂ under 2, or under 5 if that zero is sharp. The strongest peak of energy loss can lie far higher. Over 8 eV ε₁ often grazes zero, so the plasmon can be many eV wide, and another zero could have counted. Its energy hasn't been tested against measurement."], "values": {"unscreened_plasma_energy_of_free_electrons_eV": 3.34, "least_unscreened_plasma_energy_over_polarisations_eV": 2.92, "polarisation_of_plasmon_and_onset": "in the direction in which the crystal conducts best", "lowest_plasmon_eV": 13.19, "interband_onset_eV": null, "reflectance_percent": {"450 nm": 51, "550 nm": 53, "633 nm": 55, "650 nm": 55}, "permittivity_at_633_nm": {"ε1": 1.6, "ε2": 23}, "interband_ε2": {"0.5 eV": 31, "0.75 eV": 24, "1 eV": 28, "1.25 eV": 31, "1.5 eV": 28, "2 eV": 22, "3 eV": 16, "5 eV": 9.1}, "colour_CIELAB": {"L*": 78, "a*": 1, "b*": 2, "C*": 2}, "sunlight_absorbed_by_an_opaque_piece_percent": 45, "daylight_through_a_10_nm_film_percent": 22, "width_of_hyperbolic_range_eV": 0.0, "absorption_of_a_small_sphere_in_water_um2_per_um3": {"400 to 700 nm": 13, "700 to 1350 nm": 4.3}, "mean_interband_ε2_from_800_to_2500_nm": 28}, "structure": {"cell": {"a": 10.158, "b": 4.31, "c": 7.192, "beta": 91.83}, "sites": [["Sc", "2a", 0, 0, 0], ["Sc", "2a", 0.1601, 0, 0.5395], ["Pt", "2a", 0.2774, 0, 0.9789], ["Pt", "2a", 0.8683, 0, 0.5213], ["In", "2a", 0.4363, 0, 0.2979], ["In", "2a", 0.4615, 0, 0.7118], ["In", "2a", 0.7094, 0, 0.2094], ["Ge", "2a", 0.7225, 0, 0.802]], "relaxed_in": "r²SCAN", "starting_structure": "a calculated one from the Open Quantum Materials Database"}, "ground_state": {"method": "r²SCAN", "program": "dft", "energy_above_hull_meV_per_atom": 84, "magnetic_order": "none"}, "notes_on_the_results": {"notes": ["The free electrons' plasma energy is 3.34 eV (3.8 along b, 3.2 at 3° from a and 2.9 nearly perpendicular to the ab plane). The plasmon is given for light polarised in the direction in which the crystal conducts best. That polarisation's ε₁ first rises through zero at 0.90 eV, but with an ε₂ of 22 that is too damped to count as a plasmon. The lowest zero that is sharp, or has little loss, is the plasmon at 13.19 eV.", "Up to 8 eV, the mean ε₂ of the transitions between bands has a local peak of 31 at 1.3 eV. For light polarised in the direction in which the crystal conducts best, the ε₂ of the transitions between bands is already over 1 at 0.3 eV, the lowest energy that is looked at, so no onset is given. A clear window, in which it stays under 1 just above the plasmon, is looked for only where the plasmon lies under 5 eV.", "At 633 nm, by axis, ε is −4.1 + 24i at 22° from a, 3.7 + 26i at 24° from c and 5.3 + 20i along b. Depending on the polarisation, the reflectance runs from 50 to 60%, a contrast of 10 points.", "The absorption of a small sphere of it in water has no strong, clear peak between 0.5 and 5 eV, but rises to 57 μm² per μm³ by 5 eV. The sphere's plasmon needs ε₁ near −3.5 and a small ε₂.", "From 1.75 eV to 3.86 eV, ε₁ is negative for one polarisation and positive for another, and that is the widest of several such stretches. But to count as hyperbolic it has to be larger in size than ε₂ in both, and no such range is 0.05 eV wide. Within that stretch it comes nearest at 2.68 eV, where ε is −3.0 + 15i at 19° from a and 4.1 + 16i along b."]}, "run_times": {"this_property": ["r²SCAN single point with independent-particle optics (8 atoms, 360 k-points, 122 bands, k·p interpolation between the k-points): 2.7 min on 4 vCPUs (Intel Xeon)."]}}